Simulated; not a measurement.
{"formula": "K2BaNpF8", "space_group": "I-4m2", "property": "orbital make-up of the electronic states", "method": {"name": "r²SCAN+U (U = 1 eV on Np), with Löwdin's projections of the states", "program": "dft", "known_error": "We haven't tested it with a U on an f shell, and without a U another choice of orbitals often changes a share by 10 to 60% of itself, and typically moves a centre by 0.1 eV, or by 0.3 for an early metal's d and 0.7 for a metal's p."}, "notes": ["The DFT code projects the states on free atoms' orbitals, made orthogonal by Löwdin's method, and our own script averages over energy, so counts and shares are approximate.", "A shell's centre is the mean energy of the middle 80% of its filled states, over all its element's atoms, and its marks are the means around their 10% and 90% points. Its count includes its share of the bonds, so a formally empty shell has one too.", "What a shell has below the lowest energy that is counted, as in the 2s bands of N, O and F, is left out, so its count can be short.", "Energies are from the valence-band top, and states are counted down to −12 eV, or −17 for K 3p and Ba 5p. A shell may have gaps between its marks, so its centre is a mean and needn't be a level. Weight in a distant band can pull a mark far out, and the centre too.", "The U lowers the filled states of the shell that it acts on and raises the empty ones, so these figures depend on its size.", "In reality the 5f states of Np are much changed by spin–orbit coupling and by correlation, which are left out, so their figures are only a rough guide.", "The shares of the highest filled and the lowest empty state are means over any states that are degenerate with them. Those within 0.3 eV can differ, since a flatter band nearby can outweigh that state.", "The rest of the states lies in shells that aren't named, such as most elements' outer s, or in no orbital, as between the atoms. Most metals' empty p shells aren't projected on, so their neighbours' counts and shares take in part of that weight.", "The empty d shell of Ba is projected on for the shares, and not for the counts.", "The d shells of Ba and Np are wide enough to take in part of the neighbours' states, so their weight in the filled states can be too high.", "These states are calculated without spin–orbit coupling, which would split Ba 5p.", "The remaining notes are on the crystal's structure and ground state.", "The ground state's moments on neptunium are the spins alone, without the orbital moments that spin–orbit coupling brings. The real moments on neptunium, and their order, may be quite different, or they may vanish.", "With spin–orbit coupling a gap in r²SCAN+U is usually too narrow, so it needn't be nearer the real one than the gap without.", "r²SCAN+U can choose the wrong magnetic order, or give one to a crystal that really has none."], "caution": "The crystal's structure or ground state is in some doubt; see the notes after the results.", "values": {"filled_shells": {"K 3p": {"electrons_per_atom": 6.0, "centre_eV": -10.99, "lower_mark_eV": -11.1, "upper_mark_eV": -10.9}, "Ba 5p": {"electrons_per_atom": 5.9, "centre_eV": -10.21, "lower_mark_eV": -10.2, "upper_mark_eV": -8.7}, "Np 6d": {"electrons_per_atom": 1.1, "centre_eV": -4.02, "lower_mark_eV": -4.2, "upper_mark_eV": -3.7}, "Np 5f": {"electrons_per_atom": 3.6, "centre_eV": -0.61, "lower_mark_eV": -3.4, "upper_mark_eV": 0.0}, "F 2p": {"electrons_per_atom": 5.6, "centre_eV": -3.01, "lower_mark_eV": -4.1, "upper_mark_eV": -2.2}}, "shares_within_0.3_eV_of_the_valence_band_top_percent": {"Np 5f": 88, "F 2p": 11, "the rest": 1}, "shares_within_0.3_eV_of_the_conduction_band_bottom_percent": {"Np 5f": 94, "F 2p": 5, "the rest": 1}, "shares_of_the_highest_filled_state_percent": {"Np 5f": 87, "F 2p": 12, "the rest": 1}, "shares_of_the_lowest_empty_state_percent": {"Np 5f": 94, "F 2p": 4, "the rest": 1}, "other_spins_edge_below_the_valence_band_top_eV": 1.97, "other_spins_edge_above_the_conduction_band_bottom_eV": 1.0, "top_and_bottom_have_opposite_spins": false}, "structure": {"cell": {"a": 5.992, "c": 11.737}, "sites": [["K", "2a", 0, 0, 0], ["K", "2c", 0, 0.5, 0.25], ["Ba", "2b", 0, 0, 0.5], ["Np", "2d", 0, 0.5, 0.75], ["F", "16j", 0.2179, 0.2777, 0.6369]], "relaxed_in": "r²SCAN+U (U = 1 eV on Np)", "starting_structure": "a calculated one from the Alexandria database"}, "ground_state": {"method": "r²SCAN+U", "program": "dft", "energy_above_hull_meV_per_atom": 3, "magnetic_order": "ferromagnetic", "kind_of_order_is_decided_in_this_method": false}, "notes_on_the_results": {"notes": ["The highest energy at which K 3p holds most of the states is −10.85 eV, and the next band begins 0.60 eV above that. The highest energy at which Ba 5p holds most of the states is −10.15 eV, and the next band begins 5.80 eV above that.", "The remaining notes are on the crystal's structure and ground state.", "The magnetic order is undecided, since the lowest states are too close to rank with confidence.", "The electrons with a U may settle in several states, and this is the lowest that a search found in this cell."]}, "run_times": {"this_property": ["r²SCAN+U single point with density of states, 2 runs (12 atoms, 5×5×5 k-mesh, 11×11×11 k-mesh for the density of states, spin-polarised): 44 to 61 s each on 16 vCPUs (Intel Xeon).", "Of these, the runs added for the analysis of the shells (methods run: r²SCAN+U) used 12 vCPU-minutes.", "Of these, the runs added for the analysis of the band edges (methods run: r²SCAN+U) used 16 vCPU-minutes.", "A calculation may also rest on runs that weren't added for it."]}}